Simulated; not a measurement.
{"formula": "Mg5Pt", "space_group": "Cmcm", "property": "Bader charges", "method": {"name": "r²SCAN, with Bader's analysis of the density", "program": "our DFT code", "known_error": "In our tests on over 100 crystals, our DFT code's and VASP's mean charges of an element differed by 0.01 e in the median, and by about 0.3 e at most, in perchlorates, where our DFT code's match a calculation with all the electrons."}, "notes": ["Sites are numbered by element in the order of the structure's list, and are given only where an element's atoms differ by 0.05 e or more.", "A Bader charge is not an oxidation state: in a salt it's usually smaller, and in an alloy it also counts how the atoms share the space.", "Our own script averages the atoms' charges, and gives any maximum of the density on a bond between two like atoms of a non-metal or metalloid to those atoms.", "Electrons between the atoms, as in an electride, count as an atom's unless the density has a maximum there.", "The values leave out spin–orbit coupling."], "structure": {"cell": {"a": 3.658, "b": 16.846, "c": 8.206}, "sites": [["Mg", "4a", 0, 0, 0], ["Mg", "4c", 0, 0.3738, 0.25], ["Mg", "4c", 0, 0.5806, 0.25], ["Mg", "8f", 0, 0.1864, 0.0538], ["Pt", "4c", 0, 0.7525, 0.25]], "relaxed_in": "r²SCAN", "starting_structure": "a calculated one from the Alexandria database"}, "values": {"mean_charges_e": {"Mg": 0.79, "Pt": -3.94}, "charges_of_unlike_sites_e": {"Mg1": -0.87, "Mg2": 1.26, "Mg3": 0.72, "Mg4": 1.42}, "mean_basin_volumes_Å3": {"Mg": 15.5, "Pt": 48.8}}, "ground_state": {"method": "r²SCAN", "program": "our DFT code", "energy_above_hull_meV_per_atom": 79, "magnetic_order": "none"}, "run_times": {"this_property": ["Our DFT code, r²SCAN single point with Bader charges (12 atoms, 360 k-points): 17 s on 16 vCPUs (Intel Xeon)."]}}